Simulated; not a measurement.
{"formula": "Sc5Ag4Au", "space_group": "P4/mmm", "property": "optical response and colour of a metal", "method": {"name": "r²SCAN", "program": "dft", "known_error": "In our tests on 21 metals, its reflectance near 633 nm missed the measured one by 4 percentage points in the median, but by 19 to 28 in copper, TiN and AuAl₂, and in an earlier test by 38 in VN."}, "notes": ["The spectrum is that of independent particles, without local fields or spin–orbit coupling. The free electrons' damping isn't calculated, but taken as 0.1 eV. The transitions between bands are smeared by 0.1 eV, and their lifetimes, which would smooth peaks and dips, are left out.", "A reflectance is a flat surface's at normal incidence, and the colour is that of its mirror reflection in daylight. They and ε are means over polarisations. The film is free-standing and has that mean ε, and the sunlight is AM1.5G. The sphere is far smaller than the wavelength, and a value for a range is a mean over photon energy. The dip is the lowest clear local minimum from 390 to 750 nm, and its place is only rough.", "r²SCAN puts the filled d bands of Ag too high, so any transitions from them begin too low, in a true metal by some tenths of an eV.", "The lowest plasmon is taken as the first energy at which ε₁ rises through zero with an ε₂ under 2, or under 5 if that zero is sharp. The strongest peak of energy loss can lie far higher. Over 8 eV ε₁ often grazes zero, so the plasmon can be many eV wide, and another zero could have counted. Its energy hasn't been tested against measurement."], "structure": {"cell": {"a": 3.41, "c": 17.041}, "sites": [["Sc", "1a", 0, 0, 0], ["Sc", "2g", 0, 0, 0.2011], ["Sc", "2g", 0, 0, 0.4027], ["Ag", "2h", 0.5, 0.5, 0.1], ["Ag", "2h", 0.5, 0.5, 0.3011], ["Au", "1d", 0.5, 0.5, 0.5]], "relaxed_in": "r²SCAN", "starting_structure": "a calculated one from the Alexandria database"}, "values": {"unscreened_plasma_energy_of_free_electrons_eV": 5.11, "least_unscreened_plasma_energy_over_polarisations_eV": 4.71, "polarisation_of_plasmon_and_onset": "across c", "lowest_plasmon_eV": 11.12, "interband_onset_eV": null, "reflectance_percent": {"450 nm": 37, "550 nm": 30, "633 nm": 44, "650 nm": 47}, "permittivity_at_633_nm": {"ε1": -2.2, "ε2": 5.9}, "dip_in_reflectance": {"wavelength_nm": 530, "reflectance_percent": 30}, "interband_ε2": {"0.5 eV": 70, "0.75 eV": 18, "1 eV": 7.7, "1.25 eV": 7.1, "1.5 eV": 7.0, "2 eV": 5.5, "3 eV": 7.7, "5 eV": 6.3}, "plasmonic_quality_−ε1/ε2_at_633_nm": 0.38, "colour_CIELAB": {"L*": 64, "a*": 12, "b*": -4, "C*": 12}, "sunlight_absorbed_by_an_opaque_piece_percent": 41, "daylight_through_a_10_nm_film_percent": 54, "width_of_hyperbolic_range_eV": 0.0, "absorption_of_a_small_sphere_in_water_um2_per_um3": {"400 to 700 nm": 27, "700 to 1350 nm": 10}, "mean_interband_ε2_from_800_to_2500_nm": 16}, "ground_state": {"method": "r²SCAN", "program": "dft", "energy_above_hull_meV_per_atom": 20, "magnetic_order": "none"}, "notes_on_the_results": {"notes": ["The free electrons' plasma energy is 5.11 eV (5.3 across c and 4.7 along c). The plasmon is given for light polarised across c, where the crystal conducts best. That polarisation's ε₁ first rises through zero at 2.14 eV, but with an ε₂ of 5.7 that is too damped to count as a plasmon. The lowest zero that is sharp, or has little loss, is the plasmon at 11.12 eV.", "Up to 8 eV, the mean ε₂ of the transitions between bands has local peaks of 8.7 at 2.7 eV and 12 at 6.2 eV. For light polarised across c, the ε₂ of the transitions between bands is already over 1 at 0.3 eV, the lowest energy that is looked at, so no onset is given. A clear window, in which it stays under 1 just above the plasmon, is looked for only where the plasmon lies under 5 eV.", "Between 0.5 and 5 eV, a small sphere of it in water absorbs with its most prominent peak at 3.88 eV, where its cross-section for each volume is 51 μm² per μm³ and ε is 0.30 + 5.5i for the polarisation that absorbs most. The sphere's plasmon needs ε₁ near −3.5 and a small ε₂."]}, "run_times": {"this_property": ["r²SCAN single point with independent-particle optics (10 atoms, 324 k-points, 162-point k-mesh for the optics, 163 bands, k·p interpolation between the k-points): 2.9 min on 4 vCPUs (AMD EPYC)."]}}